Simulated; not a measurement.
{"formula": "KCuUTe3", "space_group": "Cmcm", "property": "electric field gradients and quadrupole couplings", "method": {"name": "r²SCAN+rVV10", "program": "dft", "known_error": "In our tests on 74 crystals, none a known magnet or with a U, 83 quadrupole couplings lay typically 10% from the measured ones, but small ones can be far off, and in four salts with nearly degenerate d orbitals Fe's Mössbauer splittings were mostly 1.6 to 3 times too large."}, "notes": ["The gradients are for atoms at rest. Vzz is the tensor's principal value of largest size. A coupling is the size of eQVzz/h, for the isotope's tabulated quadrupole moment Q (Stone, IAEA, INDC(NDS)-0833, 2021). A site's number counts its element's sites in the structure's order.", "Spin–orbit coupling is left out, which can move the gradients at and beside U and Te. In our tests it moved some heavy elements' by next to nothing, and Bi's in Bi₂Se₃ by over half.", "The gradients are those of the magnetic state, whose order, uneven filling of the orbitals or slight distortion can give a site a gradient or an asymmetry that the structure's symmetry forbids. Where it makes a site's atoms differ, the largest is given. An NQR line leaves out the hyperfine field of that order, which would split it.", "The remaining notes are on the crystal's structure and ground state.", "A partly filled 5f shell has several states in r²SCAN, and a calculation can end in one that is up to 0.1 eV per atom above the lowest, with another gap and another ranking of the magnetic orders.", "The ground state's moments on uranium are the spins alone, without the orbital moments that spin–orbit coupling brings. The real moments on uranium, and their order, may be quite different, or they may vanish.", "With moments on an open 5f shell, the gap in r²SCAN+rVV10 was typically one to two thirds of HSE06's in our tests, both without spin–orbit coupling, which may narrow them.", "r²SCAN+rVV10 can choose the wrong magnetic order, or give one to a crystal that really has none."], "caution": "The crystal's structure or ground state is in some doubt; see the notes after the results.", "structure": {"cell": {"a": 4.321, "b": 15.327, "c": 11.408}, "sites": [["K", "4c", 0, 0.2527, 0.25], ["Cu", "4c", 0, 0.533, 0.25], ["U", "4a", 0, 0, 0], ["Te", "4c", 0, 0.9321, 0.25], ["Te", "8f", 0, 0.3664, 0.5657]], "relaxed_in": "r²SCAN+rVV10", "starting_structure": "a calculated one from the Alexandria database"}, "values": {"sites": {"K": {"Vzz_1e21_V_per_m2": 0.3, "asymmetry": 0.14, "isotope": "39K", "quadrupole_coupling_size_MHz": 0.442, "highest_NQR_line_MHz": 0.222}, "Cu": {"Vzz_1e21_V_per_m2": -0.41, "asymmetry": 0.17, "Vzz_axis": "along a", "isotope": "63Cu", "quadrupole_coupling_size_MHz": 2.2, "highest_NQR_line_MHz": 1.11}, "U": {"Vzz_1e21_V_per_m2": null}, "Te1": {"Vzz_1e21_V_per_m2": 14.5, "asymmetry": 0.72}, "Te2": {"Vzz_1e21_V_per_m2": 16.5, "asymmetry": 0.22}}}, "ground_state": {"method": "r²SCAN+rVV10", "program": "dft", "energy_above_hull_meV_per_atom": 0, "magnetic_order": "antiferromagnetic"}, "notes_on_the_results": {"notes": ["In 10²¹ V/m², Vzz comes out as +9.12 (asymmetry 0.46) at U. That isn't given as a value, since the f shell may be partly filled, and this calculation can't be relied on for which of its orbitals are filled.", "By Löwdin's projections, Cu's d orbitals hold 9.79 electrons, and dxy + dx²−y² − (dxz + dyz)/2 − dz² is −0.03, with z along the axis of Vzz. These counts move charge from anions to cations, so they compare only between sites with like neighbours, and to about 0.03 electron. A positive imbalance makes Vzz more positive, but uneven p orbitals, which aren't counted, often outweigh it.", "The remaining notes are on the crystal's structure and ground state.", "The ground state's band edges weren't searched for again with spin–orbit coupling, so its gap with that may be too wide."]}, "run_times": {"this_property": ["r²SCAN+rVV10 single point with electric field gradients (24 atoms, 96 k-points, spin-polarised): 14 min on 32 vCPUs (Intel Xeon).", "r²SCAN+rVV10 single point (24 atoms, 96 k-points, spin-polarised): 10 min on 32 vCPUs (Intel Xeon).", "Together these used 13 vCPU-hours."]}}